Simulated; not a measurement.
{"formula": "Y2(SO4)3", "space_group": "R-3c", "property": "electronic permittivity and Born charges", "method": {"name": "HSE06 perturbation theory, with the ions held, on the structure from r²SCAN", "program": "dft", "known_error": "In our tests of HSE06 on 19 crystals without moments, the electronic permittivity was typically 2% from the measured one, and at worst 35% too low."}, "notes": ["The indices and the reflectance, at normal incidence, hold well below the gap and above the vibrations, and the polarisability is by Clausius and Mossotti's relation. A single permittivity is a mean over directions, and the single index and the reflectance follow from the mean electronic permittivity. The principal indices are listed lowest first, and the birefringence is their spread.", "Tensors have x along a and y in the plane of a and b, and a Born tensor is that of the atom at its site's listed position, with a row for each direction of the field. An element's sites are numbered in the structure's order.", "The structure's stability wasn't tested in HSE06.", "The remaining notes are on the crystal's structure and ground state.", "The gap in r²SCAN is typically 20 to 30% too narrow, by our tests."], "values": {"electronic_permittivity": 2.25, "refractive_index": 1.5, "principal_refractive_indices": [1.489, 1.504, 1.504], "birefringence": 0.015, "reflectance_below_the_gap": 0.04, "electronic_polarisability_Å3_per_formula_unit": 20.4, "electronic_permittivity_tensor": [[2.26, 0, 0], [0, 2.26, 0], [0, 0, 2.22]], "born_charges_e": [{"site": "Y", "mean": 4.16, "tensor": [[4.22, -0.09, 0], [0.09, 4.22, 0], [0, 0, 4.06]]}, {"site": "S", "mean": 4.04, "tensor": [[4.32, 0, 0], [0, 3.92, -0.28], [0, -0.81, 3.87]]}, {"site": "O1", "mean": -1.66, "tensor": [[-1.26, 0.5, 0.58], [0.51, -1.66, -0.93], [0.49, -0.88, -2.06]]}, {"site": "O2", "mean": -1.75, "tensor": [[-1.23, 0.72, 0.3], [0.76, -2.78, -0.69], [0.45, -0.86, -1.23]]}]}, "structure": {"cell": {"a": 9.215, "c": 23.733}, "sites": [["Y", "12c", 0, 0, 0.1433], ["S", "18e", 0.2844, 0, 0.25], ["O", "36f", 0.0278, 0.207, 0.2], ["O", "36f", 0.0308, 0.2158, 0.908]], "relaxed_in": "r²SCAN", "starting_structure": "a calculated one from the Materials Cloud three-dimensional crystals database, as copied in the data set Massive Atomic Diversity"}, "ground_state": {"method": "r²SCAN", "program": "dft", "energy_above_hull_meV_per_atom": 0, "magnetic_order": "none"}, "run_times": {"this_property": ["HSE06 single point (34 atoms, 9 k-points): 22 s on 16 vCPUs (AMD EPYC).", "HSE06 DFPT permittivity and Born charges with their ground state (34 atoms, 9 k-points): 4.8 min on 32 vCPUs (AMD EPYC).", "Together these used 2.7 vCPU-hours."]}}